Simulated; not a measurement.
{"material": "amorphous SiO₂/largely crystalline HfO₂ with an oxide layer of 50% Mg and 50% W", "family": "dipole layers between amorphous silica and largely crystalline hafnia", "design": {"dopant": "Mg", "codopant": "W", "share": 50}, "added_cations_1e14_per_cm2": {"Mg": 3.63, "W": 3.63}, "method": "Learned potentials made this structure. NEP89 quenched the two films, and PET-MAD relaxed them, and then, with every mass set to 25 u, melted the middle of the stack at 5000 K, held it at 3200 K for 4.5 ps, cooled it to 1400 K in 9 ps and then to 100 K, and relaxed it. r²SCAN at 500 eV (PAW, Γ point, dipole correction) then relaxed it for up to 12 steps, towards 0.12 eV/Å. Atoms tagged 0 stayed where the potentials put them, and those tagged 2 moved as one body. The undoped stacks' and crystalline oxides' values were calculated beforehand in the DFT code, with the same PAW files. A threshold shift is the vacuum step of a blank, which is the same stack with a layer of HfO₂, less this stack's.", "check_against_measurements": "This method missed its check: for six elements, differences between mean shifts were 0.32 V off, where 0.25 was allowed and predicting no change gives 0.44. That supports a large change's direction, and not its size. The other quantities are unchecked. No measured shift was compared for W.", "limits": "There is no silicon channel, gate metal or fixed charge, and the layer was put at the interface by hand. The potentials have no explicit long-range electrostatics. PET-MAD's energies favour large dipoles more than r²SCAN's do, so it probably exaggerates differences between layers. The slab's free faces can set its gap. The melt's height is fixed by an assumed volume for each oxide, which the added thickness mostly repeats.", "note": "This is one small glass. Its step scatters from glass to glass by 0.6 to 1.2 V, depending on the layer, so only the mean of many is a prediction. A state's shares are as the DFT code divides it among the atoms, and another division would give other shares.", "zero_of_the_shifts": "The blank only adds HfO₂ to HfO₂, which should shift nothing, yet its vacuum step lies 0.26 ± 0.05 V from that of the stack with no layer, for an unknown cause. So the zero of these shifts is unsure by about that much, and those from the blank were mostly more negative than the measured ones. This layer's mean shift is negative from the blank and positive from the stack with no layer, so the calculation doesn't show which way it moves a threshold.", "threshold_shift_of_all_cells_V": {"mean": -0.218, "standard_error": 0.084, "cells": 128, "mean_from_the_stack_with_no_layer": 0.047}, "r2SCAN": {"vacuum_step_hafnia_less_silica_eV": -1.788, "slab_gap_eV": 2.006, "highest_filled_state_shares": {"O": 0.94, "Si": 0.04, "Hf": 0.0, "Mg": 0.01, "W": 0.01}, "lowest_empty_state_shares": {"O": 0.36, "Si": 0.0, "Hf": 0.05, "Mg": 0.0, "W": 0.59}, "threshold_shift_V": 0.239, "largest_force_left_eV_per_angstrom": 0.078, "dopants": {"Mg": {"effective_coordination_number": 4.67, "oxygen_bond_angstrom": 2.061, "share_of_its_oxygens_on_Si": 0.12, "share_of_its_oxygens_on_Hf": 0.69}, "W": {"effective_coordination_number": 4.53, "oxygen_bond_angstrom": 1.832, "share_of_its_oxygens_on_Si": 0.1, "share_of_its_oxygens_on_Hf": 0.75}}, "Si_O_Si_bridges": 45, "oxygens_on_one_Si": 6, "O_O_bonds": 0}, "structure_from_the_learned_potentials": {"cell_angstrom": [10.5, 10.5, 30.0], "elements": "O O Si O O O O O O O Si O O O Si Si O O Si Si O O Si Si O O Si O Si Si O Si Si Si Si Si O Si Si O Si O Si O O O O O Si O O O O O O Si O O O O O O O Si O O Si O O O O O Hf O O Hf O O O O O Hf Hf Hf O Hf O O O O Hf O O O Hf O O Hf Hf O O O O O O O Hf O O O Hf Hf Hf O O O O O O O O Hf O O O Hf Hf Hf O Hf O Hf O O Hf O O O O Hf Hf Hf O O O O O O Mg O O O O O W W Mg W O O Mg O O O O O Mg W", "tags": "010111010010110100001001011111000111000000000101000011110111110111111000211212212211112222212211112211211212211121122121221121121222211211221221111111111111111111111111", "positions_angstrom": [[8.918, 8.432, 8.657], [3.574, 9.898, 15.371], [9.775, 1.052, 7.423], [7.262, 10.37, 10.954], [10.22, 6.994, 10.519], [5.118, 1.204, 11.273], [4.837, 8.443, 8.254], [9.771, 6.647, 13.264], [6.283, 1.078, 8.87], [0.777, 1.049, 6.836], [6.542, 7.468, 13.608], [5.702, 6.305, 5.826], [0.301, 1.245, 11.502], [4.891, 6.68, 10.271], [7.134, 6.383, 6.698], [4.848, 9.826, 14.413], [3.78, 4.45, 5.571], [2.109, 9.531, 5.711], [1.842, 8.138, 6.552], [5.511, 2.351, 8.225], [0.117, 7.883, 15.712], [2.535, 3.349, 7.525], [4.111, 5.93, 6.222], [7.946, 4.043, 10.695], [6.579, 3.515, 8.002], [0.763, 9.574, 9.843], [0.696, 0.741, 10.016], [3.897, 4.851, 11.907], [8.115, 9.708, 12.135], [9.957, 8.541, 10.007], [4.159, 5.885, 7.846], [8.142, 3.76, 7.724], [2.794, 3.078, 9.094], [1.452, 1.539, 12.641], [2.351, 4.41, 11.644], [10.188, 5.974, 11.802], [8.94, 2.442, 7.123], [2.239, 0.499, 6.409], [9.228, 8.556, 7.066], [8.087, 7.658, 6.296], [5.133, 6.892, 8.689], [8.111, 5.044, 6.699], [3.501, 2.99, 6.26], [4.367, 2.756, 9.294], [4.866, 2.257, 6.75], [1.051, 1.177, 14.107], [2.849, 6.98, 5.903], [6.544, 4.834, 10.961], [3.508, 9.333, 8.584], [3.264, 0.193, 7.69], [6.653, 6.576, 8.241], [2.259, 8.384, 8.121], [9.398, 9.176, 11.373], [1.222, 5.502, 12.036], [2.668, 0.599, 12.105], [4.03, 0.028, 11.543], [0.204, 7.961, 6.609], [2.261, 4.258, 10.022], [7.48, 2.489, 10.922], [5.642, 6.399, 12.86], [7.321, 8.365, 12.573], [4.622, 9.654, 12.802], [8.663, 4.085, 9.235], [6.55, 1.216, 10.509], [3.705, 9.711, 10.162], [9.105, 4.752, 11.615], [5.24, 5.647, 11.478], [1.941, 1.698, 9.519], [2.931, 5.171, 18.902], [9.102, 10.183, 6.814], [2.8, 1.732, 5.478], [9.939, 0.973, 9.043], [10.284, 7.957, 24.095], [4.977, 10.3, 20.905], [5.147, 2.619, 20.437], [6.783, 2.709, 24.098], [1.428, 2.672, 20.644], [1.536, 4.002, 24.47], [3.283, 1.234, 22.708], [5.088, 7.809, 20.154], [10.282, 9.208, 22.512], [3.283, 2.708, 24.096], [4.792, 6.285, 18.704], [10.215, 8.935, 20.428], [6.26, 3.337, 15.095], [8.626, 6.291, 18.963], [8.534, 1.563, 24.522], [3.283, 6.484, 22.71], [6.784, 6.484, 22.71], [8.532, 9.252, 24.47], [8.534, 5.371, 22.997], [8.565, 10.245, 20.901], [10.284, 6.486, 22.706], [1.532, 1.561, 24.52], [5.003, 1.047, 19.181], [8.565, 5.058, 20.794], [1.596, 10.296, 20.661], [1.447, 0.987, 18.94], [3.284, 7.958, 24.097], [5.033, 1.562, 24.521], [10.297, 5.084, 15.547], [1.696, 5.222, 20.949], [10.283, 1.235, 22.709], [5.703, 8.388, 14.705], [0.886, 2.658, 16.568], [5.034, 6.812, 24.522], [6.979, 7.973, 16.568], [6.782, 9.207, 22.513], [10.282, 3.959, 22.515], [6.746, 0.028, 19.009], [6.901, 9.001, 20.313], [7.833, 0.832, 15.139], [6.785, 7.956, 24.097], [8.621, 7.676, 20.564], [1.569, 7.709, 20.817], [5.029, 4.002, 24.47], [8.53, 4.004, 24.472], [8.164, 9.496, 16.06], [6.784, 1.234, 22.71], [5.829, 2.178, 17.647], [8.536, 6.811, 24.522], [5.033, 0.121, 22.997], [7.416, 7.997, 18.535], [4.865, 5.106, 20.763], [3.283, 3.958, 22.512], [3.214, 3.637, 20.372], [6.73, 3.97, 20.435], [1.532, 0.122, 22.994], [1.538, 10.433, 17.161], [5.033, 5.372, 22.997], [5.033, 9.252, 24.47], [8.532, 0.123, 22.997], [6.783, 3.957, 22.514], [8.204, 2.599, 20.231], [3.39, 8.934, 20.401], [1.531, 9.252, 24.468], [10.113, 10.104, 18.848], [8.762, 1.213, 17.069], [3.284, 9.206, 22.512], [10.284, 2.708, 24.098], [10.081, 3.522, 20.35], [1.532, 5.372, 22.997], [1.532, 6.811, 24.522], [5.072, 7.7, 17.271], [2.011, 3.072, 12.447], [8.888, 2.652, 15.098], [0.083, 5.159, 19.123], [8.564, 6.643, 16.849], [2.153, 1.134, 15.645], [8.827, 4.13, 17.708], [10.302, 2.19, 18.805], [4.83, 4.883, 17.097], [3.619, 10.095, 18.763], [5.916, 0.476, 14.842], [5.094, 3.245, 16.364], [9.639, 2.852, 16.742], [3.256, 9.048, 17.113], [9.563, 6.582, 15.146], [0.088, 7.494, 18.797], [8.407, 0.149, 13.4], [10.21, 9.518, 16.953], [2.818, 7.576, 18.664], [6.709, 5.451, 18.984], [3.177, 2.15, 18.881], [3.638, 2.473, 15.75], [7.55, 6.826, 14.734], [8.569, 0.933, 19.133], [1.507, 6.391, 19.485]]}, "structure_after_r2SCAN": {"cell_angstrom": [10.5, 10.5, 30.0], "elements": "O O Si O O O O O O O Si O O O Si Si O O Si Si O O Si Si O O Si O Si Si O Si Si Si Si Si O Si Si O Si O Si O O O O O Si O O O O O O Si O O O O O O O Si O O Si O O O O O Hf O O Hf O O O O O Hf Hf Hf O Hf O O O O Hf O O O Hf O O Hf Hf O O O O O O O Hf O O O Hf Hf Hf O O O O O O O O Hf O O O Hf Hf Hf O Hf O Hf O O Hf O O O O Hf Hf Hf O O O O O O Mg O O O O O W W Mg W O O Mg O O O O O Mg W", "tags": "010111010010110100001001011111000111000000000101000011110111110111111000211212212211112222212211112211211212211121122121221121121222211211221221111111111111111111111111", "positions_angstrom": [[8.918, 8.432, 8.657], [3.497, 9.674, 15.276], [9.775, 1.052, 7.423], [7.358, 10.319, 10.817], [10.262, 6.943, 10.404], [5.212, 1.124, 11.307], [4.837, 8.443, 8.254], [9.759, 6.756, 13.111], [6.283, 1.078, 8.87], [0.777, 1.049, 6.836], [6.535, 7.363, 13.48], [5.702, 6.305, 5.826], [0.319, 1.182, 11.484], [4.871, 6.645, 10.26], [7.134, 6.383, 6.698], [4.782, 9.625, 14.331], [3.78, 4.45, 5.571], [2.109, 9.531, 5.711], [1.842, 8.138, 6.552], [5.511, 2.351, 8.225], [0.117, 7.968, 15.554], [2.535, 3.349, 7.525], [4.111, 5.93, 6.222], [7.949, 4.014, 10.686], [6.579, 3.515, 8.002], [0.765, 9.559, 9.817], [0.709, 0.725, 9.989], [3.876, 4.756, 11.861], [8.106, 9.62, 12.044], [9.981, 8.508, 9.976], [4.159, 5.885, 7.846], [8.142, 3.76, 7.724], [2.794, 3.078, 9.094], [1.451, 1.515, 12.619], [2.307, 4.385, 11.628], [10.192, 5.978, 11.722], [8.94, 2.442, 7.123], [2.239, 0.499, 6.409], [9.228, 8.556, 7.066], [8.087, 7.658, 6.296], [5.133, 6.892, 8.689], [8.111, 5.044, 6.699], [3.501, 2.99, 6.26], [4.367, 2.756, 9.294], [4.866, 2.257, 6.75], [1.057, 1.063, 14.062], [2.849, 6.98, 5.903], [6.509, 4.749, 10.882], [3.508, 9.333, 8.584], [3.264, 0.193, 7.69], [6.653, 6.576, 8.241], [2.259, 8.384, 8.121], [9.429, 9.063, 11.383], [1.216, 5.512, 12.01], [2.754, 0.699, 12.094], [4.051, 0.009, 11.525], [0.204, 7.961, 6.609], [2.211, 4.244, 10.007], [7.532, 2.448, 10.926], [5.638, 6.26, 12.798], [7.222, 8.316, 12.43], [4.547, 9.515, 12.725], [8.663, 4.085, 9.235], [6.61, 1.177, 10.488], [3.683, 9.72, 10.15], [9.087, 4.761, 11.602], [5.211, 5.552, 11.411], [1.949, 1.691, 9.509], [3.039, 4.813, 18.741], [9.102, 10.183, 6.814], [2.8, 1.732, 5.478], [9.939, 0.973, 9.043], [10.27, 7.46, 23.908], [4.962, 9.84, 20.71], [5.159, 2.145, 20.308], [6.769, 2.213, 23.91], [1.434, 2.198, 20.446], [1.522, 3.506, 24.282], [3.27, 0.737, 22.52], [5.035, 7.361, 19.98], [10.268, 8.712, 22.324], [3.27, 2.211, 23.908], [4.852, 5.963, 18.431], [10.183, 8.502, 20.226], [6.541, 2.73, 15.021], [8.598, 5.863, 18.692], [8.52, 1.067, 24.334], [3.27, 5.988, 22.522], [6.771, 5.987, 22.522], [8.518, 8.756, 24.282], [8.52, 4.875, 22.809], [8.53, 9.797, 20.704], [10.271, 5.99, 22.518], [1.519, 1.065, 24.332], [4.981, 0.617, 19.034], [8.564, 4.617, 20.599], [1.568, 9.823, 20.524], [1.473, 0.619, 18.863], [3.27, 7.462, 23.909], [5.019, 1.065, 24.334], [10.53, 5.191, 15.265], [1.683, 4.73, 20.748], [10.269, 0.739, 22.522], [5.637, 8.194, 14.592], [0.986, 2.674, 16.395], [5.02, 6.315, 24.334], [6.936, 7.763, 16.39], [6.769, 8.711, 22.326], [10.269, 3.462, 22.328], [6.718, -0.41, 18.785], [6.871, 8.552, 20.121], [7.734, 0.782, 15.019], [6.771, 7.46, 23.909], [8.576, 7.254, 20.331], [1.571, 7.223, 20.681], [5.016, 3.506, 24.283], [8.516, 3.507, 24.284], [8.0, 9.332, 15.927], [6.77, 0.738, 22.522], [5.834, 1.907, 17.605], [8.522, 6.315, 24.334], [5.02, -0.375, 22.809], [7.225, 7.483, 18.376], [4.902, 4.615, 20.646], [3.269, 3.462, 22.324], [3.257, 3.234, 20.193], [6.732, 3.524, 20.245], [1.518, -0.374, 22.807], [1.481, 10.315, 16.998], [5.019, 4.876, 22.81], [5.019, 8.756, 24.282], [8.518, -0.374, 22.809], [6.769, 3.46, 22.326], [8.234, 2.174, 20.009], [3.35, 8.493, 20.214], [1.518, 8.756, 24.28], [10.109, 9.734, 18.685], [8.877, 0.911, 16.841], [3.27, 8.71, 22.325], [10.27, 2.211, 23.91], [10.104, 3.128, 20.164], [1.519, 4.876, 22.81], [1.518, 6.315, 24.334], [4.977, 7.399, 17.053], [1.912, 3.081, 12.458], [9.066, 2.472, 14.978], [0.134, 4.716, 18.92], [8.613, 6.494, 16.66], [2.207, 0.949, 15.541], [8.839, 3.928, 17.484], [10.34, 1.863, 18.559], [5.0, 4.58, 16.756], [3.514, 9.731, 18.616], [5.828, 0.258, 14.786], [5.241, 2.889, 16.204], [9.757, 2.62, 16.63], [3.109, 8.723, 16.933], [9.635, 6.611, 14.987], [0.076, 7.059, 18.68], [8.333, 0.067, 13.319], [10.092, 9.582, 16.685], [2.755, 7.221, 18.472], [6.687, 4.989, 18.795], [3.206, 1.779, 18.708], [3.748, 2.219, 15.592], [7.575, 6.726, 14.571], [8.548, 0.52, 18.933], [1.518, 5.967, 19.312]]}, "run_times": ["melt and quench of 2 cells with the learned potential PET-MAD, 64 runs (168 atoms): 2,163 to 6,279 s each on 4 vCPUs (AMD EPYC, Intel Xeon).", "r²SCAN relaxation, 128 runs (168 atoms): 108 to 1,215 s each on 16 vCPUs (AMD EPYC, Intel Xeon).", "HSE06 single point, 4 runs (168 atoms): 489 to 774 s each on 16 vCPUs (AMD EPYC)."]}